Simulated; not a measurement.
{"formula": "SrLaScO4", "space_group": "Cmc2_1", "property": "Pockels effect", "method": {"name": "r²SCAN perturbation theory for χ⁽²⁾, the Raman tensors, the Born charges and the vibrations at Γ, in a clamped cell at 0 K and at low optical frequency", "program": "The DFT code, with our own scripts for combining those by Veithen, Gonze and Ghosez's formula", "known_error": "In our tests of χ⁽²⁾, from which the electrons' part follows, on 17 crystals with gaps over 1.5 eV in r²SCAN, a main entry was typically 15% from the one measured with infrared light and at worst 3 times it, in NaNO₂, and small entries were far rougher."}, "notes": ["The electrons' response keeps r²SCAN's own gap, which is about 4.3 eV on its k-mesh, though a mesh can miss the band edges. The electrons' part of r doesn't rest on the vibrations, and is given for its own best directions.", "The remaining notes are on the crystal's structure and ground state.", "The gap in r²SCAN is typically 20 to 30% too narrow, by our tests."], "caution": "Some of these results are doubtful; see the notes after them.", "values": {"largest_r_pm_per_V": null, "largest_n3r_pm_per_V": null, "largest_n3r_over_the_permittivity_along_the_field_pm_per_V": null, "largest_electrons_part_pm_per_V": 0.34, "refractive_indices_for_light_polarised": {"along a": 2.028, "along b": 2.066, "along c": 2.064}}, "structure": {"cell": {"a": 5.686, "b": 12.434, "c": 5.841}, "sites": [["Sr", "4a", 0, 0.1052, 0], ["La", "4a", 0, 0.3916, 0.0285], ["Sc", "4a", 0, 0.2463, 0.5162], ["O", "4a", 0, 0.0832, 0.5735], ["O", "4a", 0, 0.4274, 0.4333], ["O", "8b", 0.2462, 0.2704, 0.7685]], "relaxed_in": "r²SCAN", "starting_structure": "a calculated one from the Materials Project"}, "ground_state": {"method": "r²SCAN", "program": "dft", "energy_above_hull_meV_per_atom": 33, "magnetic_order": "none"}, "notes_on_the_results": {"notes": ["No r is given. A vibration at Γ is imaginary, at 117i cm⁻¹, so in r²SCAN the crystal would distort, unless zero-point motion or heat holds it. The ions' response is given only at a minimum. That vibration's kinetic energy is 74% O and 23% La. Moving the atoms along the vibration at 117i cm⁻¹ would lower the space group to Cc."]}, "run_times": {"this_property": ["r²SCAN DFPT Raman tensors and χ⁽²⁾ with their ground state (14 atoms, 3×3×3 k-mesh, 4×4×4 k-mesh for the density and further k-points of its own for the field's response): 97 s on 16 vCPUs (Intel Xeon).", "r²SCAN DFPT Γ-point phonons, permittivity and Born charges with their ground state (14 atoms, 48 k-points, further k-points of its own for the field's response): 39 s on 16 vCPUs (Intel Xeon).", "Together these used 36 vCPU-minutes."]}}